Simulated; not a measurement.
{"formula": "Yb3Ir3Ga8", "space_group": "Immm", "property": "orbital make-up of the electronic states", "method": {"name": "r²SCAN, with Löwdin's projections of the states", "program": "our DFT code", "known_error": "In our tests on 61 crystals, our DFT code and VASP agreed within 0.05 eV on a centre and 1 point on a share nine times in ten, but another choice of orbitals often changes a share by 10 to 60% of itself, and typically moves a centre by 0.1 eV, or by 0.3 for an early metal's d and 0.7 for a metal's p."}, "notes": ["Our DFT code projects the states on free atoms' orbitals, made orthogonal by Löwdin's method, and our own script averages over energy, so counts and shares are approximate.", "A shell's centre is the mean energy of the middle 80% of its filled states, over all its element's atoms, and its marks are the means around their 10% and 90% points. Its count includes its share of the bonds, so a formally empty shell has one too.", "Energies are from the Fermi level, and states are counted down to −12 eV, or −17 for Yb 5d, Ga 4s and Ga 4p. A shell may have gaps between its marks, so its centre is a mean and needn't be a level. Weight in a distant band can pull a mark far out, and the centre too.", "Densities of states are of both spins, and are converged to about 5%, except beside narrow peaks and in dips. Those at the Fermi level are averaged over about 0.1 eV, so beside a steep edge they take in its tail.", "The rest of the states lies in shells that aren't named, such as most elements' outer s, or in no orbital, as between the atoms. Most metals' empty p shells aren't projected on, so their neighbours' counts and shares take in part of that weight.", "The d shell of Yb is wide enough to take in part of the neighbours' states, so its weight in the filled states and at the Fermi level can be too high.", "These states are calculated without spin–orbit coupling, which would split Ir 5d and Yb 4f.", "The remaining notes are on the crystal's structure and ground state.", "r²SCAN binds trivalent Yb too weakly, by about 0.6 eV for each Yb atom beyond its usual error, and divalent YbCl₂ by 0.4, in our tests against measurement. It also puts Yb's filled 4f levels too high, which narrows the gap of a compound of divalent Yb or closes it."], "caution": "The crystal's structure or ground state is in some doubt; see the notes after the results.", "structure": {"cell": {"a": 4.167, "b": 9.667, "c": 12.393}, "sites": [["Yb", "2a", 0, 0, 0], ["Yb", "4i", 0, 0, 0.3271], ["Ir", "2d", 0.5, 0, 0.5], ["Ir", "4h", 0, 0.2237, 0.5], ["Ga", "8l", 0, 0.2859, 0.1221], ["Ga", "8l", 0, 0.3673, 0.3299]], "relaxed_in": "r²SCAN", "starting_structure": "a calculated one from the Materials Project"}, "values": {"filled_shells": {"Yb 5d": {"electrons_per_atom": 2.0, "centre_eV": -3.73, "lower_mark_eV": -8.5, "upper_mark_eV": -0.6}, "Yb 4f": {"electrons_per_atom": 13.6, "centre_eV": -0.6, "lower_mark_eV": -0.9, "upper_mark_eV": -0.3}, "Ir 5d": {"electrons_per_atom": 8.0, "centre_eV": -2.82, "lower_mark_eV": -5.0, "upper_mark_eV": -1.0}, "Ga 4s": {"electrons_per_atom": 1.0, "centre_eV": -7.02, "lower_mark_eV": -9.9, "upper_mark_eV": -2.4}, "Ga 4p": {"electrons_per_atom": 2.1, "centre_eV": -3.52, "lower_mark_eV": -8.0, "upper_mark_eV": -0.7}}, "states_at_the_fermi_level_per_eV_per_atom": 0.89, "mean_states_per_eV_per_atom_in_ranges_from_the_fermi_level": {"−1.5 to 0 eV": 2.42, "−0.3 to 0 eV": 1.4, "0 to 0.3 eV": 0.57, "0 to 1.5 eV": 0.37}, "shares_at_the_fermi_level_percent": {"Yb 4f": 59, "Ga 4p": 16, "Ir 5d": 12, "Yb 5d": 8, "Ga 4s": 2, "the rest": 2}, "states_at_the_fermi_level_per_eV_per_atom_of_its_element": {"Yb 5d": 0.34, "Yb 4f": 2.45, "Ir 5d": 0.51, "Ga 4s": 0.038, "Ga 4p": 0.25}}, "ground_state": {"method": "r²SCAN", "program": "our DFT code", "energy_above_hull_meV_per_atom": 77, "magnetic_order": "ferrimagnetic", "kind_of_order_is_decided_in_this_method": false}, "notes_on_the_results": {"notes": ["Within 1.5 eV of the Fermi level the density of states, per eV and atom and averaged over about 0.1 eV, is highest (5.49) at −0.75 eV. It stays above half of that from −0.88 to −0.28 eV. Within 1.5 eV of the Fermi level it is lowest (0.21) at +0.75 eV.", "The remaining notes are on the crystal's structure and ground state.", "The magnetic order is undecided, since the lowest states are too close to rank with confidence. DFT often gives a metal weak moments that the real one lacks, so this one's may not be real.", "Spin–orbit coupling takes the ground state's density of states at the Fermi level from 0.89 to 1.44 per eV per atom. So large a change may come from a sharp peak, and is then unreliable.", "Spin–orbit coupling takes the ground state's largest spin moment from 0.30 to 0.15 μB."]}, "run_times": {"this_property": ["Our DFT code, r²SCAN single point with density of states (14 atoms, 9×9×9 k-mesh, 17×17×17 k-mesh for the density of states, spin-polarised): 5.6 min on 32 vCPUs (AMD EPYC)."]}}